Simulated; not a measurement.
{"formula": "C14H14N2O", "space_group": "P-1", "property": "refractive index and optical absorption", "method": {"name": "r²SCAN+rVV10 by independent particles, moved to HSE06's gap, without excitons, local fields, phonons or spin–orbit coupling", "program": "dft", "known_error": "In our tests on three crystals of molecules or rare-gas atoms the refractive index was 6 to 9% too high, partly because their relaxed cells are denser than the measured ones."}, "notes": ["Local fields, which are strong in a molecule or a molecular ion, would lower the index most along its bonds, and can halve the birefringence, though they hardly changed a carbonate's.", "The onsets rest on HSE06's gap, which is too narrow in such crystals, and leave out excitons, which lower a real edge and so take back much of that error, or reverse it. In our two tests, that gap lay 0.3 and 0.4 eV above the measured edge of absorption.", "Coordinates of k are in the reciprocal axes of the conventional cell.", "The remaining notes are on the crystal's structure and ground state.", "In a crystal of molecules, the gap in r²SCAN+rVV10 was typically 35 to 45% narrower than by G₀W₀ in our tests."], "values": {"refractive_index_at_long_wavelengths": 1.87, "electronic_permittivity": 3.5, "refractive_index_at_589_nm": 1.99, "refractive_index_at_589_nm_by_polarisation": {"nearly perpendicular to the bc plane": 1.57, "at 40° from b": 2.06, "at 48° from c": 2.26}, "birefringence_at_long_wavelengths": 0.534, "birefringence_at_589_nm": 0.687, "abbe_number": 7.5, "onset_of_direct_absorption_at_1_per_μm_eV": 2.88, "onset_above_band_gap_eV": 0.05, "onset_of_direct_absorption_at_10_per_μm_eV": 3.29, "direct_absorption_at_589_nm_per_μm": 0, "efficiency_of_an_ideal_solar_cell_0.5_μm_thick_by_direct_absorption_percent": 5.9}, "structure": {"cell": {"a": 7.014, "b": 7.7, "c": 11.883, "alpha": 97.85, "beta": 102.45, "gamma": 115.84}, "sites": [["C", "2i", 0.1137, 0.3644, 0.4072], ["C", "2i", 0.1313, 0.7956, 0.6557], ["C", "2i", 0.1865, 0.8308, 0.7885], ["C", "2i", 0.1943, 0.9939, 0.8577], ["C", "2i", 0.2195, 0.6904, 0.8433], ["C", "2i", 0.2201, 0.525, 0.7763], ["C", "2i", 0.229, 0.0276, 0.982], ["C", "2i", 0.2513, 0.7115, 0.9666], ["C", "2i", 0.274, 0.8963, 0.1523], ["C", "2i", 0.2809, 0.3021, 0.3787], ["C", "2i", 0.2807, 0.5742, 0.0257], ["C", "2i", 0.2944, 0.1443, 0.4401], ["C", "2i", 0.3, 0.7631, 0.2095], ["C", "2i", 0.3046, 0.5982, 0.1449], ["H", "2i", 0.1408, 0.396, 0.5036], ["H", "2i", 0.1406, 0.5029, 0.3819], ["H", "2i", 0.1391, 0.0021, 0.4069], ["H", "2i", 0.1631, 0.9359, 0.6323], ["H", "2i", 0.1747, 0.1057, 0.8176], ["H", "2i", 0.2385, 0.7447, 0.6241], ["H", "2i", 0.2372, 0.248, 0.2818], ["H", "2i", 0.2702, 1.0278, 0.1938], ["H", "2i", 0.2814, 0.4469, 0.9748], ["H", "2i", 0.3161, 0.7864, 0.3037], ["H", "2i", 0.327, 0.4904, 0.1879], ["H", "2i", 0.3286, 0.1958, 0.5363], ["H", "2i", 0.4276, 0.1143, 0.4265], ["H", "2i", 0.4453, 0.434, 0.4058], ["O", "2i", 0.2421, 0.1708, 0.0497], ["N", "2i", 0.2181, 0.3876, 0.7205], ["N", "2i", 0.2515, 0.8733, 0.0331]], "relaxed_in": "r²SCAN+rVV10", "starting_structure": "a measured one from the Crystallography Open Database"}, "ground_state": {"method": "r²SCAN+rVV10", "program": "dft", "energy_above_hull_meV_per_atom": 175, "magnetic_order": "none"}, "notes_on_the_results": {"notes": ["Every transition is moved up by 0.63 eV, which makes the least direct gap 2.87 eV, as in HSE06. The band gap in HSE06 is 2.83 eV, and without phonons nothing is absorbed between the two.", "The transition across r²SCAN+rVV10's least direct gap, at the zone-boundary point k = (0.5, 0, −0.5), is forbidden or nearly so: its Kane energy 2|p|²/m is under 0.01 eV. The first transition at that point whose mean Kane energy is 1 eV or more lies 2.25 eV higher.", "Some polarisation reaches 1 per μm at 2.87 eV, and at 3.32 eV all of them do, a spread of 0.45 eV. The first polarisation lies at 15° from b and the last nearly perpendicular to the bc plane, 79° apart.", "Up to 10 eV, the mean ε₂, smoothed by 0.1 eV, has 6 peaks, of which the lowest in energy and the most prominent are 4.4 at 3.5 eV, 2.7 at 5.5 eV, 1.7 at 7.2 eV and 1.7 at 8.9 eV.", "Sunlight (AM1.5G) offers 2.9 mA/cm² above the band gap of 2.83 eV, of which a film 500 nm thick on a mirror, with no reflection at its front, absorbs 2.5. With only the radiative loss of a perfect absorber with that gap, a film's efficiency would be 5.9%."]}, "run_times": {"this_property": ["HSE06 single point with band energies (62 atoms, 18 k-points, bands at 7 k-points): 37 s on 32 vCPUs (Intel Xeon).", "r²SCAN+rVV10 single point with independent-particle optics (62 atoms, 40 k-points, 225 bands, k·p interpolation between the k-points): 72 s on 16 vCPUs (Intel Xeon).", "r²SCAN+rVV10 single point with independent-particle optics (62 atoms, 40 k-points, 1 k-point for the optics, 78 empty bands): 51 s on 16 vCPUs (Intel Xeon).", "Together these used 53 vCPU-minutes."]}}